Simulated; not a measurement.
{"material": "amorphous SiO₂/largely crystalline HfO₂ with an oxide layer of 50% In and 50% Na", "family": "dipole layers between amorphous silica and largely crystalline hafnia", "design": {"dopant": "Na", "codopant": "In", "share": 50}, "added_cations_1e14_per_cm2": {"In": 3.63, "Na": 3.63}, "method": "Learned potentials made this structure. NEP89 quenched the two films, and PET-MAD relaxed them, and then, with every mass set to 25 u, melted the middle of the stack at 5000 K, held it at 3200 K for 4.5 ps, cooled it to 1400 K in 9 ps and then to 100 K, and relaxed it. r²SCAN at 500 eV (PAW, Γ point, dipole correction) then relaxed it for up to 12 steps, towards 0.12 eV/Å. Atoms tagged 0 stayed where the potentials put them, and those tagged 2 moved as one body. The undoped stacks' and crystalline oxides' values were calculated beforehand in the DFT code, with the same PAW files. A threshold shift is the vacuum step of a blank, which is the same stack with a layer of HfO₂, less this stack's.", "check_against_measurements": "This method missed its check: for six elements, differences between mean shifts were 0.32 V off, where 0.25 was allowed and predicting no change gives 0.44. That supports a large change's direction, and not its size. The other quantities are unchecked. No measured shift was compared for In. No measured shift was compared for Na.", "limits": "There is no silicon channel, gate metal or fixed charge, and the layer was put at the interface by hand. The potentials have no explicit long-range electrostatics. PET-MAD's energies favour large dipoles more than r²SCAN's do, so it probably exaggerates differences between layers. The slab's free faces can set its gap. The melt's height is fixed by an assumed volume for each oxide, which the added thickness mostly repeats.", "note": "This is one small glass. Its step scatters from glass to glass by 0.6 to 1.2 V, depending on the layer, so only the mean of many is a prediction. A state's shares are as the DFT code divides it among the atoms, and another division would give other shares.", "zero_of_the_shifts": "The blank only adds HfO₂ to HfO₂, which should shift nothing, yet its vacuum step lies 0.26 ± 0.05 V from that of the stack with no layer, for an unknown cause. So the zero of these shifts is unsure by about that much, and those from the blank were mostly more negative than the measured ones.", "threshold_shift_of_all_cells_V": {"mean": -0.918, "standard_error": 0.085, "cells": 128, "mean_from_the_stack_with_no_layer": -0.653}, "r2SCAN": {"vacuum_step_hafnia_less_silica_eV": -0.292, "slab_gap_eV": 3.565, "highest_filled_state_shares": {"O": 0.95, "Si": 0.0, "Hf": 0.05, "Na": 0.0, "In": 0.0}, "lowest_empty_state_shares": {"O": 0.58, "Si": 0.03, "Hf": 0.06, "Na": 0.05, "In": 0.28}, "threshold_shift_V": -1.293, "largest_force_left_eV_per_angstrom": 0.106, "dopants": {"In": {"effective_coordination_number": 4.41, "oxygen_bond_angstrom": 2.1, "share_of_its_oxygens_on_Si": 0.12, "share_of_its_oxygens_on_Hf": 0.88}, "Na": {"effective_coordination_number": 3.85, "oxygen_bond_angstrom": 2.344, "share_of_its_oxygens_on_Si": 0.42, "share_of_its_oxygens_on_Hf": 0.75}}, "Si_O_Si_bridges": 46, "oxygens_on_one_Si": 4, "O_O_bonds": 0}, "structure_from_the_learned_potentials": {"cell_angstrom": [10.5, 10.5, 29.0], "elements": "O O Si O O O O Si O O O Si O O O Si O Si Si O O O O O O O Si O Si Si O O O Si O O Si O Si O Si O O O O Si O O Si O Si O O O O Si O O Si O O Si Si O O Si Si O Si Si O O O Hf O Hf O Hf Hf Hf Hf Hf O O O O O Hf O O O O O O O Hf O Hf O Hf O Hf O O Hf O Hf O Hf O O O Hf O O O O Hf O O O O O Hf O Hf Hf O O O Hf O Hf O O O O Hf O Hf O O O O Na Na Na In In O O O In O O O Na O O In", "tags": "0111011001111001111101001101100101010000011001100000110001111011000011011112221212222212111212112221222111221211112221221212112112111111222221211111111111111111", "positions_angstrom": [[8.967, 6.445, 8.485], [9.925, 10.365, 13.424], [2.212, 2.818, 11.976], [4.937, 6.79, 10.055], [9.405, 0.626, 8.371], [7.697, 5.628, 12.492], [9.252, 4.816, 10.587], [9.169, 3.607, 6.616], [5.308, 5.463, 5.657], [0.425, 2.842, 16.051], [8.239, 8.326, 12.926], [7.426, 7.172, 12.097], [3.35, 7.915, 11.949], [7.286, 8.563, 8.249], [1.901, 3.538, 7.898], [0.569, 0.352, 12.367], [8.143, 0.621, 10.606], [2.041, 4.356, 9.298], [9.423, 0.003, 9.838], [2.703, 9.575, 9.988], [4.008, 9.13, 7.738], [3.643, 4.678, 9.414], [6.119, 5.39, 8.09], [0.86, 5.498, 9.158], [6.022, 1.88, 11.322], [7.464, 0.488, 13.088], [3.455, 10.267, 8.733], [8.254, 2.924, 12.172], [3.075, 9.434, 11.552], [6.698, 5.622, 6.538], [3.082, 10.198, 5.576], [0.158, 0.377, 10.807], [2.336, 0.606, 7.909], [8.371, 9.767, 13.733], [7.866, 4.524, 6.191], [1.084, 1.867, 12.679], [9.377, 0.523, 6.744], [7.292, 7.122, 6.182], [1.704, 3.716, 6.295], [3.676, 7.601, 5.442], [1.979, 0.696, 6.315], [1.834, 9.844, 12.504], [5.834, 7.398, 12.431], [3.804, 6.419, 7.622], [4.608, 0.813, 9.256], [3.342, 5.137, 13.623], [4.574, 5.549, 14.596], [8.884, 2.026, 6.292], [8.414, 7.812, 9.159], [9.402, 3.874, 8.201], [4.685, 5.792, 8.813], [0.396, 0.261, 6.167], [1.632, 3.665, 10.729], [2.801, 3.585, 13.328], [2.661, 4.949, 5.733], [9.754, 5.168, 9.106], [0.123, 4.007, 5.934], [9.979, 4.672, 13.235], [7.523, 1.516, 11.815], [3.858, 5.504, 12.128], [7.676, 7.381, 10.533], [7.172, 8.71, 6.615], [8.878, 4.494, 12.135], [3.41, 2.003, 11.305], [8.358, 9.813, 6.246], [4.127, 9.036, 6.121], [3.829, 6.07, 6.039], [2.122, 2.226, 5.739], [4.528, 6.877, 11.611], [4.686, 1.132, 10.876], [5.762, 9.239, 5.949], [9.522, 8.894, 9.614], [2.067, 4.627, 17.856], [7.627, 3.237, 18.099], [0.413, 1.655, 19.607], [3.897, 9.416, 22.023], [0.395, 5.535, 23.503], [2.144, 1.58, 23.126], [0.36, 8.425, 18.054], [7.392, 4.172, 22.033], [5.567, 5.662, 19.388], [2.145, 6.832, 23.131], [9.135, 5.582, 21.551], [7.397, 7.98, 23.558], [9.133, 0.332, 21.54], [0.395, 7.978, 23.554], [3.877, 9.66, 19.902], [0.394, 4.169, 22.028], [7.479, 9.661, 19.976], [2.027, 7.086, 17.754], [7.166, 1.556, 19.182], [5.648, 8.302, 21.742], [5.689, 3.915, 18.19], [2.144, 5.581, 21.548], [7.134, 6.865, 18.876], [3.024, 5.938, 16.331], [7.392, 2.727, 23.555], [7.394, 9.418, 22.023], [9.141, 3.056, 21.739], [9.087, 5.904, 19.344], [9.144, 8.302, 21.739], [0.394, 9.417, 22.024], [7.389, 0.285, 23.497], [0.434, 4.435, 19.88], [7.605, 8.249, 17.257], [0.425, 9.675, 19.801], [9.14, 1.582, 23.125], [5.643, 3.056, 21.742], [2.192, 0.542, 19.373], [5.646, 5.584, 21.549], [2.152, 1.997, 17.855], [5.827, 9.308, 17.837], [0.379, 3.108, 18.128], [3.691, 3.759, 16.178], [3.896, 0.282, 23.496], [2.146, 3.053, 21.736], [0.395, 2.725, 23.548], [9.112, 0.486, 19.395], [5.642, 0.333, 21.538], [3.895, 7.977, 23.553], [7.296, 3.55, 16.129], [2.145, 8.302, 21.739], [7.474, 4.486, 19.88], [5.646, 6.831, 23.136], [9.304, 7.148, 17.66], [3.754, 3.261, 18.186], [5.642, 1.578, 23.126], [6.984, 7.017, 15.88], [3.755, 4.374, 19.89], [0.386, 0.285, 23.496], [5.738, 0.14, 19.44], [9.195, 1.906, 17.836], [2.033, 5.88, 19.502], [0.332, 7.003, 19.657], [2.986, 0.665, 14.831], [9.253, 4.484, 17.946], [7.391, 5.535, 23.513], [9.143, 6.833, 23.135], [3.891, 2.725, 23.555], [3.895, 4.169, 22.03], [2.142, 0.33, 21.543], [4.208, 1.528, 19.129], [3.894, 5.535, 23.505], [4.738, 6.055, 17.412], [9.169, 3.44, 14.887], [5.506, 8.243, 14.634], [10.413, 6.61, 14.448], [6.1, 5.153, 15.958], [2.269, 2.441, 15.373], [3.649, 7.98, 15.933], [9.136, 9.678, 17.867], [0.462, 8.671, 15.974], [2.259, 9.496, 15.616], [3.921, 6.898, 19.668], [2.193, 9.733, 17.832], [4.476, 10.248, 11.732], [9.713, 0.444, 16.078], [8.02, 9.552, 15.268], [2.133, 5.822, 14.467], [3.932, 8.326, 18.108]]}, "structure_after_r2SCAN": {"cell_angstrom": [10.5, 10.5, 29.0], "elements": "O O Si O O O O Si O O O Si O O O Si O Si Si O O O O O O O Si O Si Si O O O Si O O Si O Si O Si O O O O Si O O Si O Si O O O O Si O O Si O O Si Si O O Si Si O Si Si O O O Hf O Hf O Hf Hf Hf Hf Hf O O O O O Hf O O O O O O O Hf O Hf O Hf O Hf O O Hf O Hf O Hf O O O Hf O O O O Hf O O O O O Hf O Hf Hf O O O Hf O Hf O O O O Hf O Hf O O O O Na Na Na In In O O O In O O O Na O O In", "tags": "0111011001111001111101001101100101010000011001100000110001111011000011011112221212222212111212112221222111221211112221221212112112111111222221211111111111111111", "positions_angstrom": [[8.967, 6.445, 8.485], [10.031, 10.352, 13.351], [2.291, 2.762, 11.926], [4.967, 6.828, 10.014], [9.405, 0.626, 8.371], [7.812, 5.642, 12.531], [9.253, 4.808, 10.575], [9.169, 3.607, 6.616], [5.308, 5.463, 5.657], [1.032, 2.499, 15.863], [8.29, 8.37, 12.841], [7.498, 7.165, 12.092], [3.399, 7.853, 11.944], [7.286, 8.563, 8.249], [1.901, 3.538, 7.898], [0.663, 0.334, 12.3], [8.19, 0.625, 10.636], [2.045, 4.359, 9.297], [9.449, 0.007, 9.84], [2.739, 9.521, 9.973], [4.008, 9.13, 7.738], [3.647, 4.68, 9.401], [6.119, 5.39, 8.09], [0.86, 5.498, 9.158], [6.047, 1.845, 11.359], [7.557, 0.494, 13.123], [3.455, 10.267, 8.733], [8.286, 2.938, 12.164], [3.15, 9.376, 11.528], [6.698, 5.622, 6.538], [3.082, 10.198, 5.576], [0.23, 0.375, 10.747], [2.336, 0.606, 7.909], [8.501, 9.768, 13.693], [7.866, 4.524, 6.191], [1.162, 1.84, 12.654], [9.377, 0.523, 6.744], [7.292, 7.122, 6.182], [1.704, 3.716, 6.295], [3.676, 7.601, 5.442], [1.979, 0.696, 6.315], [1.914, 9.824, 12.458], [5.909, 7.387, 12.425], [3.804, 6.419, 7.622], [4.608, 0.813, 9.256], [3.699, 4.927, 13.508], [5.014, 5.207, 14.401], [8.884, 2.026, 6.292], [8.414, 7.812, 9.159], [9.402, 3.874, 8.201], [4.685, 5.792, 8.813], [0.396, 0.261, 6.167], [1.68, 3.651, 10.724], [3.082, 3.418, 13.209], [2.661, 4.949, 5.733], [9.754, 5.168, 9.106], [0.123, 4.007, 5.934], [10.14, 4.635, 13.148], [7.564, 1.518, 11.85], [4.054, 5.428, 12.018], [7.693, 7.339, 10.516], [7.172, 8.71, 6.615], [8.955, 4.486, 12.139], [3.392, 1.868, 11.202], [8.358, 9.813, 6.246], [4.127, 9.036, 6.121], [3.829, 6.07, 6.039], [2.122, 2.226, 5.739], [4.619, 6.867, 11.589], [4.738, 1.073, 10.871], [5.762, 9.239, 5.949], [9.518, 8.895, 9.616], [2.672, 4.297, 17.665], [8.216, 2.927, 17.861], [1.004, 1.317, 19.403], [4.502, 9.07, 21.812], [1.0, 5.189, 23.291], [2.749, 1.234, 22.915], [0.933, 8.096, 17.88], [7.997, 3.826, 21.822], [6.154, 5.321, 19.19], [2.75, 6.486, 22.92], [9.74, 5.236, 21.34], [8.002, 7.634, 23.346], [9.737, -0.014, 21.328], [0.999, 7.632, 23.342], [4.465, 9.321, 19.693], [0.999, 3.823, 21.817], [8.076, 9.316, 19.744], [2.597, 6.77, 17.581], [7.749, 1.221, 18.939], [6.252, 7.956, 21.531], [6.283, 3.57, 18.023], [2.748, 5.235, 21.336], [7.72, 6.534, 18.703], [3.588, 5.611, 16.19], [7.997, 2.381, 23.344], [7.999, 9.072, 21.812], [9.746, 2.71, 21.528], [9.692, 5.551, 19.143], [9.748, 7.956, 21.528], [0.998, 9.071, 21.813], [7.994, -0.061, 23.286], [1.025, 4.099, 19.668], [8.171, 7.952, 17.154], [1.018, 9.336, 19.597], [9.745, 1.235, 22.914], [6.248, 2.709, 21.53], [2.782, 0.203, 19.169], [6.251, 5.238, 21.338], [2.752, 1.661, 17.665], [6.38, 8.985, 17.638], [0.97, 2.769, 17.932], [4.298, 3.394, 15.999], [4.501, -0.064, 23.285], [2.751, 2.706, 21.525], [1.0, 2.379, 23.337], [9.691, 0.168, 19.187], [6.246, -0.014, 21.326], [4.5, 7.631, 23.342], [7.859, 3.322, 15.908], [2.75, 7.956, 21.528], [8.094, 4.14, 19.657], [6.251, 6.485, 22.924], [9.883, 6.819, 17.472], [4.37, 2.921, 18.002], [6.247, 1.232, 22.915], [7.555, 6.793, 15.704], [4.343, 4.04, 19.689], [0.991, -0.061, 23.284], [6.332, -0.181, 19.241], [9.783, 1.589, 17.63], [2.619, 5.545, 19.317], [0.915, 6.667, 19.473], [3.589, 0.292, 14.636], [9.859, 4.161, 17.713], [7.996, 5.189, 23.302], [9.748, 6.486, 22.924], [4.496, 2.378, 23.344], [4.5, 3.823, 21.818], [2.746, -0.016, 21.332], [4.8, 1.183, 18.93], [4.499, 5.188, 23.294], [5.339, 5.711, 17.21], [9.797, 3.224, 14.781], [6.08, 8.313, 14.722], [10.821, 6.438, 14.496], [6.666, 4.929, 15.689], [2.891, 2.054, 15.255], [4.209, 7.659, 15.775], [9.726, 9.36, 17.667], [0.97, 8.382, 15.773], [2.796, 9.138, 15.418], [4.516, 6.556, 19.465], [2.751, 9.41, 17.62], [4.57, 10.16, 11.674], [10.263, 0.127, 15.869], [8.281, 9.467, 15.229], [2.548, 5.609, 14.422], [4.502, 8.007, 17.93]]}, "run_times": ["melt and quench of 2 cells with the learned potential PET-MAD, 64 runs (160 atoms): 1,886 to 6,805 s each on 4 vCPUs (AMD EPYC, Intel Xeon).", "r²SCAN relaxation, 128 runs (160 atoms): 115 to 591 s each on 16 vCPUs (AMD EPYC, Intel Xeon).", "HSE06 single point, 4 runs (160 atoms): 429 to 851 s each on 16 vCPUs (AMD EPYC, Intel Xeon)."]}